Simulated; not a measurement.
{"material": "amorphous Ti₁O₁.₇₁N₀.₁₉ on GaN", "family": "amorphous insulators on GaN and silicon carbide", "design": {"channel": "GaN", "host": "Ti", "guest": null, "share": 0.3, "nitrogen": 0.1}, "what": "one periodic stack of amorphous Ti₁O₁.₇₁N₀.₁₉ and GaN(0001), with two interfaces", "formula": "Ga120Ti38H18N128O73", "method": "Quenched from the melt with the learned potential PET-MAD, and partly relaxed in r²SCAN with the channel's inner planes held. The barriers use this stack's line-up, HSE06 edges for the channel, and dielectric-dependent PBE0 edges for the vibrating glass. The channel is two mirrored halves, whose backs are capped with hydrogen and face each other across a gap.", "check_against_measurements": {"summary": "Barriers for holes were compared with 18 photoemission values from three groups, mostly of simple oxides on GaN. A change of insulator within one group's values was 0.63 eV off, against 1.03 eV for predicting no change, but among the metal oxides alone it was hardly better than predicting no change. Barriers for electrons failed the same check (1.6 eV off, no better than no change), and oxynitrides, the interface's own dipole and the other properties are unchecked.", "properties": {"barrier for holes": {"bar": "missed, with an error in a change of 0.63 eV, where 0.5 was allowed and predicting no change gives 1.03", "least_change_taken_as_resolved": "0.65 eV"}}, "failed": {"barrier for electrons": "an error in a change of 1.63 eV, against a bar of 0.50 and 1.60 for predicting no change"}}, "known_limit": "Against 12 measured cases on GaN and SiC, ten of this method's conduction edges were within about 0.8 eV, as often high as low. MgO's was about 3 eV too low, and that of an oxide of Al and Ti 1.5 eV too high. So a change in the barrier for electrons between insulators was no better than predicting none.", "caveats": ["By our own rule, a cell is partly crystallised if its cations' strongest Bragg peak is over half a perfect crystal's. Glassy ones have 0.15 to 0.4 of it, and some lie between.", "The hybrid's gaps of these glasses can miss those of real films by about 2 eV either way. Silica's is 9.9 eV against a measured 8.9 (Afanas'ev and Stesmans, 2000), and MgO's barriers on GaN are 2.3 eV for holes and 0.1 for electrons, against a measured 1.2 and 2.8 (Supardan and colleagues, 2019)."], "against_photoemission": "This very pair wasn't compared. In the check's TiO₂ on GaN, the insulator's conduction edge over the channel's valence edge is 0.53 eV above one group's measured value, and the barrier for holes is 0.34 eV above one group's measured value. Nitrogen moves the valence edge, and this design may miss by another amount.", "quench_ps": 14.4, "partly_crystallised": false, "strongest_bragg_peak_of_the_cations": 0.289, "barriers_ev": {"electrons": 0.496, "holes": 0.262}, "r2scan_gap_at_one_k_point_ev": 1.937, "largest_force_left_ev_angstrom": 0.206, "structure_from_learned_potential": {"lattice_angstrom": [[9.567, 5.524, 0.0], [-9.567, 5.524, 0.0], [0.0, 0.0, 45.548]], "sites_fractional": [["Ga", 0.9999, 0.5119, 0.6163], ["Ga", 0.169, 0.8422, 0.6145], ["Ga", 0.0014, 0.0118, 0.6163], ["Ga", 0.1708, 0.3416, 0.6148], ["Ga", 0.3328, 0.6745, 0.6154], ["Ga", 0.3333, 0.1731, 0.6168], ["Ga", 0.5013, 0.5113, 0.6143], ["Ga", 0.6703, 0.8419, 0.6161], ["Ga", 0.5, 0.0095, 0.6162], ["Ga", 0.6689, 0.3419, 0.6167], ["Ga", 0.8318, 0.6728, 0.6153], ["Ga", 0.8311, 0.1726, 0.6162], ["N", 0.1665, 0.6734, 0.6012], ["N", 0.335, 0.0087, 0.6012], ["N", 0.1694, 0.174, 0.6011], ["N", 0.3331, 0.509, 0.6003], ["N", 0.5021, 0.8419, 0.6034], ["N", 0.5011, 0.3407, 0.6033], ["N", 0.6697, 0.6771, 0.6005], ["N", 0.8338, 0.0082, 0.6014], ["N", 0.6666, 0.1746, 0.6019], ["N", 0.8328, 0.5064, 0.6014], ["N", 0.0, 0.842, 0.6031], ["N", 0.0001, 0.3416, 0.604], ["Ga", 0.1666, 0.6671, 0.5587], ["Ga", 0.3339, 0.0014, 0.5588], ["Ga", 0.1673, 0.1672, 0.5588], ["Ga", 0.3332, 0.5011, 0.5583], ["Ga", 0.5006, 0.8345, 0.5595], ["Ga", 0.5001, 0.3338, 0.5596], ["Ga", 0.6673, 0.6683, 0.5585], ["Ga", 0.8334, 0.0008, 0.559], ["Ga", 0.6667, 0.1677, 0.5591], ["Ga", 0.8331, 0.5005, 0.5589], ["Ga", 0.9998, 0.8345, 0.5594], ["Ga", 0.9999, 0.3344, 0.5596], ["N", 0.0, 0.5, 0.5449], ["N", 0.1667, 0.8333, 0.5449], ["N", 0.0, 0.0, 0.5449], ["N", 0.1667, 0.3333, 0.5449], ["N", 0.3333, 0.6667, 0.5449], ["N", 0.3333, 0.1667, 0.5449], ["N", 0.5, 0.5, 0.5449], ["N", 0.6667, 0.8333, 0.5449], ["N", 0.5, 0.0, 0.5449], ["N", 0.6667, 0.3333, 0.5449], ["N", 0.8333, 0.6667, 0.5449], ["N", 0.8333, 0.1667, 0.5449], ["Ga", 0.0, 0.5, 0.502], ["Ga", 0.1667, 0.8333, 0.502], ["Ga", 0.0, 0.0, 0.502], ["Ga", 0.1667, 0.3333, 0.502], ["Ga", 0.3333, 0.6667, 0.502], ["Ga", 0.3333, 0.1667, 0.502], ["Ga", 0.5, 0.5, 0.502], ["Ga", 0.6667, 0.8333, 0.502], ["Ga", 0.5, 0.0, 0.502], ["Ga", 0.6667, 0.3333, 0.502], ["Ga", 0.8333, 0.6667, 0.502], ["Ga", 0.8333, 0.1667, 0.502], ["N", 0.1667, 0.6667, 0.4879], ["N", 0.3333, 1.0, 0.4879], ["N", 0.1667, 0.1667, 0.4879], ["N", 0.3333, 0.5, 0.4879], ["N", 0.5, 0.8333, 0.4879], ["N", 0.5, 0.3333, 0.4879], ["N", 0.6667, 0.6667, 0.4879], ["N", 0.8333, 1.0, 0.4879], ["N", 0.6667, 0.1667, 0.4879], ["N", 0.8333, 0.5, 0.4879], ["N", 0.0, 0.8333, 0.4879], ["N", 1.0, 0.3333, 0.4879], ["Ga", 0.1667, 0.6667, 0.4449], ["Ga", 0.3333, 1.0, 0.4449], ["Ga", 0.1667, 0.1667, 0.4449], ["Ga", 0.3333, 0.5, 0.4449], ["Ga", 0.5, 0.8333, 0.4449], ["Ga", 0.5, 0.3333, 0.4449], ["Ga", 0.6667, 0.6667, 0.4449], ["Ga", 0.8333, 1.0, 0.4449], ["Ga", 0.6667, 0.1667, 0.4449], ["Ga", 0.8333, 0.5, 0.4449], ["Ga", 0.0, 0.8333, 0.4449], ["Ga", 1.0, 0.3333, 0.4449], ["N", 0.0, 0.5, 0.4309], ["N", 0.1667, 0.8333, 0.4309], ["N", 0.0, 0.0, 0.4309], ["N", 0.1667, 0.3333, 0.4309], ["N", 0.3333, 0.6667, 0.4309], ["N", 0.3333, 0.1667, 0.4309], ["N", 0.5, 0.5, 0.4309], ["N", 0.6667, 0.8333, 0.4309], ["N", 0.5, 0.0, 0.4309], ["N", 0.6667, 0.3333, 0.4309], ["N", 0.8333, 0.6667, 0.4309], ["N", 0.8333, 0.1667, 0.4309], ["Ga", 0.0, 0.5, 0.3879], ["Ga", 0.1667, 0.8333, 0.3879], ["Ga", 0.0, 0.0, 0.3879], ["Ga", 0.1667, 0.3333, 0.3879], ["Ga", 0.3333, 0.6667, 0.3879], ["Ga", 0.3333, 0.1667, 0.3879], ["Ga", 0.5, 0.5, 0.3879], ["Ga", 0.6667, 0.8333, 0.3879], ["Ga", 0.5, 0.0, 0.3879], ["Ga", 0.6667, 0.3333, 0.3879], ["Ga", 0.8333, 0.6667, 0.3879], ["Ga", 0.8333, 0.1667, 0.3879], ["N", 0.1667, 0.6667, 0.3739], ["N", 0.3333, 1.0, 0.3739], ["N", 0.1667, 0.1667, 0.3739], ["N", 0.3333, 0.5, 0.3739], ["N", 0.5, 0.8333, 0.3739], ["N", 0.5, 0.3333, 0.3739], ["N", 0.6667, 0.6667, 0.3739], ["N", 0.8333, 1.0, 0.3739], ["N", 0.6667, 0.1667, 0.3739], ["N", 0.8333, 0.5, 0.3739], ["N", 0.0, 0.8333, 0.3739], ["N", 1.0, 0.3333, 0.3739], ["H", 0.3333, 1.0, 0.3515], ["H", 0.1667, 0.1667, 0.3515], ["H", 0.3333, 0.5, 0.3515], ["H", 0.5, 0.8333, 0.3515], ["H", 0.6667, 0.6667, 0.3515], ["H", 0.6667, 0.1667, 0.3515], ["H", 0.8333, 0.5, 0.3515], ["H", 0.0, 0.8333, 0.3515], ["H", 1.0, 0.3333, 0.3515], ["Ga", 0.0, 0.4919, 0.9983], ["Ga", 0.1665, 0.8292, 1.0], ["Ga", 0.0002, 0.9967, 0.0023], ["Ga", 0.166, 0.3283, 0.0013], ["Ga", 0.3305, 0.662, 0.0008], ["Ga", 0.3395, 0.1658, 0.0023], ["Ga", 0.5019, 0.4962, 0.9999], ["Ga", 0.6606, 0.8222, 0.003], ["Ga", 0.4963, 0.9927, 0.0], ["Ga", 0.6662, 0.3309, 0.9995], ["Ga", 0.8339, 0.6641, 0.0016], ["Ga", 0.8251, 0.1483, 0.9987], ["N", 0.1613, 0.6594, 0.0143], ["N", 0.3337, 0.9965, 0.0144], ["N", 0.1698, 0.1642, 0.0148], ["N", 0.3338, 0.4962, 0.0135], ["N", 0.4961, 0.8285, 0.0154], ["N", 0.5029, 0.3326, 0.0153], ["N", 0.6658, 0.6594, 0.0158], ["N", 0.83, 0.9893, 0.0154], ["N", 0.6652, 0.1613, 0.0125], ["N", 0.8357, 0.4961, 0.0129], ["N", 0.002, 0.8308, 0.0142], ["N", 0.9932, 0.3202, 0.0129], ["Ga", 0.1655, 0.6655, 0.0569], ["Ga", 0.3335, 0.9993, 0.0572], ["Ga", 0.1675, 0.1668, 0.0575], ["Ga", 0.3342, 0.5, 0.0569], ["Ga", 0.4992, 0.8329, 0.0577], ["Ga", 0.5009, 0.334, 0.0575], ["Ga", 0.6664, 0.6654, 0.0578], ["Ga", 0.833, 0.9992, 0.0577], ["Ga", 0.6666, 0.166, 0.0563], ["Ga", 0.834, 0.4992, 0.0564], ["Ga", 0.0007, 0.833, 0.0572], ["Ga", 0.9986, 0.3316, 0.0564], ["N", 0.0, 0.5, 0.0711], ["N", 0.1667, 0.8333, 0.0711], ["N", 0.0, 0.0, 0.0711], ["N", 0.1667, 0.3333, 0.0711], ["N", 0.3333, 0.6667, 0.0711], ["N", 0.3333, 0.1667, 0.0711], ["N", 0.5, 0.5, 0.0711], ["N", 0.6667, 0.8333, 0.0711], ["N", 0.5, 0.0, 0.0711], ["N", 0.6667, 0.3333, 0.0711], ["N", 0.8333, 0.6667, 0.0711], ["N", 0.8333, 0.1667, 0.0711], ["Ga", 0.0, 0.5, 0.114], ["Ga", 0.1667, 0.8333, 0.114], ["Ga", 0.0, 0.0, 0.114], ["Ga", 0.1667, 0.3333, 0.114], ["Ga", 0.3333, 0.6667, 0.114], ["Ga", 0.3333, 0.1667, 0.114], ["Ga", 0.5, 0.5, 0.114], ["Ga", 0.6667, 0.8333, 0.114], ["Ga", 0.5, 0.0, 0.114], ["Ga", 0.6667, 0.3333, 0.114], ["Ga", 0.8333, 0.6667, 0.114], ["Ga", 0.8333, 0.1667, 0.114], ["N", 0.1667, 0.6667, 0.1281], ["N", 0.3333, 1.0, 0.1281], ["N", 0.1667, 0.1667, 0.1281], ["N", 0.3333, 0.5, 0.1281], ["N", 0.5, 0.8333, 0.1281], ["N", 0.5, 0.3333, 0.1281], ["N", 0.6667, 0.6667, 0.1281], ["N", 0.8333, 1.0, 0.1281], ["N", 0.6667, 0.1667, 0.1281], ["N", 0.8333, 0.5, 0.1281], ["N", 0.0, 0.8333, 0.1281], ["N", 1.0, 0.3333, 0.1281], ["Ga", 0.1667, 0.6667, 0.1711], ["Ga", 0.3333, 1.0, 0.1711], ["Ga", 0.1667, 0.1667, 0.1711], ["Ga", 0.3333, 0.5, 0.1711], ["Ga", 0.5, 0.8333, 0.1711], ["Ga", 0.5, 0.3333, 0.1711], ["Ga", 0.6667, 0.6667, 0.1711], ["Ga", 0.8333, 1.0, 0.1711], ["Ga", 0.6667, 0.1667, 0.1711], ["Ga", 0.8333, 0.5, 0.1711], ["Ga", 0.0, 0.8333, 0.1711], ["Ga", 1.0, 0.3333, 0.1711], ["N", 0.0, 0.5, 0.1851], ["N", 0.1667, 0.8333, 0.1851], ["N", 0.0, 0.0, 0.1851], ["N", 0.1667, 0.3333, 0.1851], ["N", 0.3333, 0.6667, 0.1851], ["N", 0.3333, 0.1667, 0.1851], ["N", 0.5, 0.5, 0.1851], ["N", 0.6667, 0.8333, 0.1851], ["N", 0.5, 0.0, 0.1851], ["N", 0.6667, 0.3333, 0.1851], ["N", 0.8333, 0.6667, 0.1851], ["N", 0.8333, 0.1667, 0.1851], ["Ga", 0.0, 0.5, 0.2281], ["Ga", 0.1667, 0.8333, 0.2281], ["Ga", 0.0, 0.0, 0.2281], ["Ga", 0.1667, 0.3333, 0.2281], ["Ga", 0.3333, 0.6667, 0.2281], ["Ga", 0.3333, 0.1667, 0.2281], ["Ga", 0.5, 0.5, 0.2281], ["Ga", 0.6667, 0.8333, 0.2281], ["Ga", 0.5, 0.0, 0.2281], ["Ga", 0.6667, 0.3333, 0.2281], ["Ga", 0.8333, 0.6667, 0.2281], ["Ga", 0.8333, 0.1667, 0.2281], ["N", 0.1667, 0.6667, 0.2421], ["N", 0.3333, 1.0, 0.2421], ["N", 0.1667, 0.1667, 0.2421], ["N", 0.3333, 0.5, 0.2421], ["N", 0.5, 0.8333, 0.2421], ["N", 0.5, 0.3333, 0.2421], ["N", 0.6667, 0.6667, 0.2421], ["N", 0.8333, 1.0, 0.2421], ["N", 0.6667, 0.1667, 0.2421], ["N", 0.8333, 0.5, 0.2421], ["N", 0.0, 0.8333, 0.2421], ["N", 1.0, 0.3333, 0.2421], ["H", 0.3333, 1.0, 0.2645], ["H", 0.1667, 0.1667, 0.2645], ["H", 0.3333, 0.5, 0.2645], ["H", 0.5, 0.8333, 0.2645], ["H", 0.6667, 0.6667, 0.2645], ["H", 0.6667, 0.1667, 0.2645], ["H", 0.8333, 0.5, 0.2645], ["H", 0.0, 0.8333, 0.2645], ["H", 1.0, 0.3333, 0.2645], ["O", 0.2112, 0.9858, 0.808], ["Ti", 0.5299, 0.343, 0.9343], ["O", 0.7994, 0.6531, 0.6556], ["O", 0.0005, 0.7026, 0.7017], ["N", 0.5068, 0.5671, 0.6533], ["O", 0.8549, 0.4997, 0.7977], ["O", 0.5016, 0.6439, 0.7039], ["O", 0.4047, 0.5012, 0.7576], ["O", 0.005, 0.4561, 0.9583], ["O", 0.3872, 0.9853, 0.8759], ["O", 0.4122, 0.6689, 0.7999], ["O", 0.2146, 0.5557, 0.8514], ["Ti", 0.2111, 0.1771, 0.8782], ["Ti", 0.8743, 0.8999, 0.8442], ["Ti", 0.0719, 0.3748, 0.8479], ["N", 0.563, 0.5247, 0.8131], ["O", 0.2074, 0.7051, 0.9048], ["O", 0.7756, 0.0547, 0.9612], ["Ti", 0.1645, 0.1905, 0.6782], ["Ti", 0.4404, 0.367, 0.7855], ["O", 0.5201, 0.1601, 0.7058], ["Ti", 0.8472, 0.5325, 0.681], ["N", 0.8056, 0.6965, 0.848], ["Ti", 0.4872, 0.1691, 0.7537], ["O", 0.1905, 0.8398, 0.9601], ["O", 0.9761, 0.3214, 0.8138], ["Ti", 0.2991, 0.791, 0.9402], ["Ti", 0.7611, 0.595, 0.8096], ["Ti", 0.4892, 0.4771, 0.7229], ["O", 0.6752, 0.5507, 0.7032], ["Ti", 0.1767, 0.0708, 0.7785], ["O", 0.6707, 0.0351, 0.9071], ["Ti", 0.4821, 0.8615, 0.7745], ["O", 0.3483, 0.1661, 0.8557], ["O", 0.1527, 0.5847, 0.7953], ["O", 0.8631, 0.0318, 0.8686], ["O", 0.3134, 0.1566, 0.6578], ["O", 0.0136, 0.9184, 0.7534], ["O", 0.9085, 0.0789, 0.7561], ["Ti", 0.3624, 0.0328, 0.6811], ["N", 0.2533, 0.2521, 0.7887], ["N", 0.6484, 0.1196, 0.8577], ["O", 0.7015, 0.3547, 0.6576], ["O", 0.221, 0.4758, 0.9075], ["Ti", 0.8453, 0.0282, 0.6783], ["O", 0.8165, 0.2674, 0.7626], ["O", 0.5527, 0.0372, 0.7571], ["O", 0.7975, 0.1536, 0.6569], ["N", 0.8476, 0.3765, 0.7028], ["O", 0.1592, 0.0294, 0.7002], ["Ti", 0.0084, 0.8748, 0.7138], ["Ti", 0.6516, 0.5526, 0.8694], ["O", 0.4321, 0.7757, 0.8539], ["Ti", 0.6176, 0.9203, 0.9406], ["O", 0.2011, 0.8551, 0.6545], ["O", 0.0164, 0.0348, 0.9625], ["Ti", 0.2268, 0.9606, 0.8458], ["Ti", 0.5213, 0.9432, 0.8757], ["O", 0.5016, 0.2341, 0.7908], ["O", 0.7678, 0.8586, 0.9226], ["O", 0.0893, 0.4344, 0.752], ["Ti", 0.352, 0.5353, 0.6755], ["Ti", 0.5349, 0.6711, 0.8298], ["O", 0.1695, 0.7729, 0.8433], ["Ti", 0.6604, 0.6799, 0.6777], ["O", 0.821, 0.6877, 0.9617], ["Ti", 0.8081, 0.1557, 0.8799], ["O", 0.9941, 0.5628, 0.6558], ["Ti", 0.0788, 0.3855, 0.9339], ["Ti", 0.6972, 0.2175, 0.6846], ["O", 0.955, 0.9772, 0.808], ["Ti", 0.7541, 0.0886, 0.7494], ["Ti", 0.9166, 0.0314, 0.9307], ["O", 0.2995, 0.8616, 0.7023], ["O", 0.4962, 0.0436, 0.6564], ["O", 0.3042, 0.0675, 0.7517], ["O", 0.2958, 0.6558, 0.9612], ["O", 0.3088, 0.6685, 0.6563], ["O", 0.4818, 0.9477, 0.9592], ["O", 0.3517, 0.7283, 0.7495], ["O", 0.5281, 0.499, 0.9592], ["O", 0.9372, 0.3436, 0.8737], ["Ti", 0.2775, 0.5641, 0.767], ["O", 0.3366, 0.3747, 0.7012], ["O", 0.1708, 0.3229, 0.9595], ["Ti", 0.8515, 0.9061, 0.7749], ["O", 0.7406, 0.0821, 0.7088], ["O", 0.7077, 0.8641, 0.6574], ["O", 0.0855, 0.0759, 0.911], ["O", 0.6695, 0.899, 0.7703], ["N", 0.0065, 0.0686, 0.6561], ["O", 0.0309, 0.2224, 0.7009], ["Ti", 0.6805, 0.6678, 0.9413], ["Ti", 0.0218, 0.3786, 0.7133], ["N", 0.3333, 0.2825, 0.9104], ["O", 0.5593, 0.2449, 0.9049], ["O", 0.6916, 0.8394, 0.8289], ["O", 0.7913, 0.7168, 0.7808], ["O", 0.2156, 0.3594, 0.6545], ["O", 0.361, 0.1918, 0.9616], ["O", 0.1513, 0.2729, 0.8577], ["O", 0.6551, 0.5361, 0.9109], ["O", 0.6022, 0.767, 0.964], ["O", 0.5096, 0.5961, 0.868], ["Ti", 0.2701, 0.7165, 0.8233], ["O", 0.3918, 0.8865, 0.8044], ["Ti", 0.5374, 0.2085, 0.8665], ["Ti", 0.22, 0.1938, 0.9404], ["Ti", 0.9501, 0.4157, 0.7848], ["O", 0.1641, 0.5319, 0.698], ["O", 0.8508, 0.8748, 0.7024], ["O", 0.4625, 0.799, 0.9116], ["O", 0.9436, 0.211, 0.9197], ["Ti", 0.3106, 0.642, 0.8883], ["O", 0.5174, 0.355, 0.7457], ["Ti", 0.1812, 0.7162, 0.6804], ["O", 0.6448, 0.3314, 0.9597], ["O", 0.638, 0.3925, 0.8553], ["O", 0.0832, 0.9765, 0.8604]]}, "structure_after_r2scan": {"lattice_angstrom": [[9.567, 5.524, 0.0], [-9.567, 5.524, 0.0], [0.0, 0.0, 45.548]], "sites_fractional": [["Ga", 0.0001, 0.5096, 0.6168], ["Ga", 0.1698, 0.8389, 0.6149], ["Ga", 0.0022, 0.0091, 0.6159], ["Ga", 0.1714, 0.339, 0.615], ["Ga", 0.3323, 0.6709, 0.6158], ["Ga", 0.3335, 0.1701, 0.6165], ["Ga", 0.502, 0.5088, 0.6141], ["Ga", 0.671, 0.8392, 0.616], ["Ga", 0.5004, 0.007, 0.6161], ["Ga", 0.6695, 0.3388, 0.6168], ["Ga", 0.8321, 0.6695, 0.6154], ["Ga", 0.831, 0.1693, 0.6161], ["N", 0.167, 0.6709, 0.6012], ["N", 0.3351, 0.0059, 0.6011], ["N", 0.1702, 0.1723, 0.6009], ["N", 0.3336, 0.5068, 0.6004], ["N", 0.5021, 0.8389, 0.6035], ["N", 0.5018, 0.3382, 0.6032], ["N", 0.6705, 0.675, 0.6004], ["N", 0.8342, 0.0058, 0.6012], ["N", 0.6669, 0.1722, 0.6017], ["N", 0.8331, 0.5037, 0.6014], ["N", 0.0009, 0.8388, 0.6031], ["N", 0.0006, 0.3393, 0.6041], ["Ga", 0.1666, 0.6668, 0.5589], ["Ga", 0.3338, 0.0011, 0.5588], ["Ga", 0.1674, 0.1672, 0.5588], ["Ga", 0.3332, 0.5009, 0.5585], ["Ga", 0.5005, 0.8341, 0.5597], ["Ga", 0.5003, 0.3335, 0.5596], ["Ga", 0.6675, 0.6681, 0.5585], ["Ga", 0.8334, 0.0006, 0.5589], ["Ga", 0.6666, 0.1675, 0.5592], ["Ga", 0.8331, 0.5002, 0.559], ["Ga", 0.9999, 0.8341, 0.5595], ["Ga", 0.0, 0.3343, 0.5599], ["N", 0.0, 0.5, 0.5449], ["N", 0.1667, 0.8333, 0.5449], ["N", 0.0, 0.0, 0.5449], ["N", 0.1667, 0.3333, 0.5449], ["N", 0.3333, 0.6667, 0.5449], ["N", 0.3333, 0.1667, 0.5449], ["N", 0.5, 0.5, 0.5449], ["N", 0.6667, 0.8333, 0.5449], ["N", 0.5, 0.0, 0.5449], ["N", 0.6667, 0.3333, 0.5449], ["N", 0.8333, 0.6667, 0.5449], ["N", 0.8333, 0.1667, 0.5449], ["Ga", 0.0, 0.5, 0.502], ["Ga", 0.1667, 0.8333, 0.502], ["Ga", 0.0, 0.0, 0.502], ["Ga", 0.1667, 0.3333, 0.502], ["Ga", 0.3333, 0.6667, 0.502], ["Ga", 0.3333, 0.1667, 0.502], ["Ga", 0.5, 0.5, 0.502], ["Ga", 0.6667, 0.8333, 0.502], ["Ga", 0.5, 0.0, 0.502], ["Ga", 0.6667, 0.3333, 0.502], ["Ga", 0.8333, 0.6667, 0.502], ["Ga", 0.8333, 0.1667, 0.502], ["N", 0.1667, 0.6667, 0.4879], ["N", 0.3333, 1.0, 0.4879], ["N", 0.1667, 0.1667, 0.4879], ["N", 0.3333, 0.5, 0.4879], ["N", 0.5, 0.8333, 0.4879], ["N", 0.5, 0.3333, 0.4879], ["N", 0.6667, 0.6667, 0.4879], ["N", 0.8333, 1.0, 0.4879], ["N", 0.6667, 0.1667, 0.4879], ["N", 0.8333, 0.5, 0.4879], ["N", 0.0, 0.8333, 0.4879], ["N", 1.0, 0.3333, 0.4879], ["Ga", 0.1667, 0.6667, 0.4449], ["Ga", 0.3333, 1.0, 0.4449], ["Ga", 0.1667, 0.1667, 0.4449], ["Ga", 0.3333, 0.5, 0.4449], ["Ga", 0.5, 0.8333, 0.4449], ["Ga", 0.5, 0.3333, 0.4449], ["Ga", 0.6667, 0.6667, 0.4449], ["Ga", 0.8333, 1.0, 0.4449], ["Ga", 0.6667, 0.1667, 0.4449], ["Ga", 0.8333, 0.5, 0.4449], ["Ga", 0.0, 0.8333, 0.4449], ["Ga", 1.0, 0.3333, 0.4449], ["N", 0.0, 0.5, 0.4309], ["N", 0.1667, 0.8333, 0.4309], ["N", 0.0, 0.0, 0.4309], ["N", 0.1667, 0.3333, 0.4309], ["N", 0.3333, 0.6667, 0.4309], ["N", 0.3333, 0.1667, 0.4309], ["N", 0.5, 0.5, 0.4309], ["N", 0.6667, 0.8333, 0.4309], ["N", 0.5, 0.0, 0.4309], ["N", 0.6667, 0.3333, 0.4309], ["N", 0.8333, 0.6667, 0.4309], ["N", 0.8333, 0.1667, 0.4309], ["Ga", 0.0, 0.5, 0.3879], ["Ga", 0.1667, 0.8333, 0.3879], ["Ga", 0.0, 0.0, 0.3879], ["Ga", 0.1667, 0.3333, 0.3879], ["Ga", 0.3333, 0.6667, 0.3879], ["Ga", 0.3333, 0.1667, 0.3879], ["Ga", 0.5, 0.5, 0.3879], ["Ga", 0.6667, 0.8333, 0.3879], ["Ga", 0.5, 0.0, 0.3879], ["Ga", 0.6667, 0.3333, 0.3879], ["Ga", 0.8333, 0.6667, 0.3879], ["Ga", 0.8333, 0.1667, 0.3879], ["N", 0.1667, 0.6667, 0.3739], ["N", 0.3333, 1.0, 0.3739], ["N", 0.1667, 0.1667, 0.3739], ["N", 0.3333, 0.5, 0.3739], ["N", 0.5, 0.8333, 0.3739], ["N", 0.5, 0.3333, 0.3739], ["N", 0.6667, 0.6667, 0.3739], ["N", 0.8333, 1.0, 0.3739], ["N", 0.6667, 0.1667, 0.3739], ["N", 0.8333, 0.5, 0.3739], ["N", 0.0, 0.8333, 0.3739], ["N", 1.0, 0.3333, 0.3739], ["H", 0.3333, 1.0, 0.3515], ["H", 0.1667, 0.1667, 0.3515], ["H", 0.3333, 0.5, 0.3515], ["H", 0.5, 0.8333, 0.3515], ["H", 0.6667, 0.6667, 0.3515], ["H", 0.6667, 0.1667, 0.3515], ["H", 0.8333, 0.5, 0.3515], ["H", 0.0, 0.8333, 0.3515], ["H", 1.0, 0.3333, 0.3515], ["Ga", 0.9994, 0.4916, 0.9982], ["Ga", 0.1666, 0.8302, 0.0002], ["Ga", 0.0005, 0.9968, 0.0015], ["Ga", 0.1655, 0.3278, 0.0008], ["Ga", 0.3301, 0.6632, 0.0009], ["Ga", 0.3394, 0.1662, 0.0014], ["Ga", 0.5021, 0.4969, 0.9994], ["Ga", 0.6603, 0.8227, 0.0027], ["Ga", 0.4975, 0.9938, 0.9998], ["Ga", 0.6664, 0.3312, 0.9993], ["Ga", 0.8341, 0.6645, 0.0015], ["Ga", 0.8262, 0.1493, 0.998], ["N", 0.1606, 0.6599, 0.0144], ["N", 0.335, 0.998, 0.0143], ["N", 0.17, 0.1642, 0.0145], ["N", 0.3334, 0.4964, 0.0132], ["N", 0.4964, 0.8293, 0.0153], ["N", 0.5026, 0.333, 0.015], ["N", 0.6655, 0.6598, 0.0156], ["N", 0.8305, 0.9899, 0.015], ["N", 0.6663, 0.1619, 0.0124], ["N", 0.8356, 0.4964, 0.013], ["N", 0.0018, 0.8314, 0.0143], ["N", 0.9939, 0.3205, 0.0129], ["Ga", 0.1653, 0.6656, 0.0568], ["Ga", 0.3338, 0.9998, 0.057], ["Ga", 0.1675, 0.1667, 0.0572], ["Ga", 0.334, 0.4999, 0.0566], ["Ga", 0.4992, 0.8331, 0.0575], ["Ga", 0.5007, 0.334, 0.0572], ["Ga", 0.6663, 0.6655, 0.0577], ["Ga", 0.8331, 0.9992, 0.0574], ["Ga", 0.6668, 0.1661, 0.0561], ["Ga", 0.834, 0.4993, 0.0564], ["Ga", 0.0005, 0.8332, 0.0571], ["Ga", 0.9987, 0.3315, 0.0563], ["N", 0.0, 0.5, 0.0711], ["N", 0.1667, 0.8333, 0.0711], ["N", 0.0, 0.0, 0.0711], ["N", 0.1667, 0.3333, 0.0711], ["N", 0.3333, 0.6667, 0.0711], ["N", 0.3333, 0.1667, 0.0711], ["N", 0.5, 0.5, 0.0711], ["N", 0.6667, 0.8333, 0.0711], ["N", 0.5, 0.0, 0.0711], ["N", 0.6667, 0.3333, 0.0711], ["N", 0.8333, 0.6667, 0.0711], ["N", 0.8333, 0.1667, 0.0711], ["Ga", 0.0, 0.5, 0.114], ["Ga", 0.1667, 0.8333, 0.114], ["Ga", 0.0, 0.0, 0.114], ["Ga", 0.1667, 0.3333, 0.114], ["Ga", 0.3333, 0.6667, 0.114], ["Ga", 0.3333, 0.1667, 0.114], ["Ga", 0.5, 0.5, 0.114], ["Ga", 0.6667, 0.8333, 0.114], ["Ga", 0.5, 0.0, 0.114], ["Ga", 0.6667, 0.3333, 0.114], ["Ga", 0.8333, 0.6667, 0.114], ["Ga", 0.8333, 0.1667, 0.114], ["N", 0.1667, 0.6667, 0.1281], ["N", 0.3333, 1.0, 0.1281], ["N", 0.1667, 0.1667, 0.1281], ["N", 0.3333, 0.5, 0.1281], ["N", 0.5, 0.8333, 0.1281], ["N", 0.5, 0.3333, 0.1281], ["N", 0.6667, 0.6667, 0.1281], ["N", 0.8333, 1.0, 0.1281], ["N", 0.6667, 0.1667, 0.1281], ["N", 0.8333, 0.5, 0.1281], ["N", 0.0, 0.8333, 0.1281], ["N", 1.0, 0.3333, 0.1281], ["Ga", 0.1667, 0.6667, 0.1711], ["Ga", 0.3333, 1.0, 0.1711], ["Ga", 0.1667, 0.1667, 0.1711], ["Ga", 0.3333, 0.5, 0.1711], ["Ga", 0.5, 0.8333, 0.1711], ["Ga", 0.5, 0.3333, 0.1711], ["Ga", 0.6667, 0.6667, 0.1711], ["Ga", 0.8333, 1.0, 0.1711], ["Ga", 0.6667, 0.1667, 0.1711], ["Ga", 0.8333, 0.5, 0.1711], ["Ga", 0.0, 0.8333, 0.1711], ["Ga", 1.0, 0.3333, 0.1711], ["N", 0.0, 0.5, 0.1851], ["N", 0.1667, 0.8333, 0.1851], ["N", 0.0, 0.0, 0.1851], ["N", 0.1667, 0.3333, 0.1851], ["N", 0.3333, 0.6667, 0.1851], ["N", 0.3333, 0.1667, 0.1851], ["N", 0.5, 0.5, 0.1851], ["N", 0.6667, 0.8333, 0.1851], ["N", 0.5, 0.0, 0.1851], ["N", 0.6667, 0.3333, 0.1851], ["N", 0.8333, 0.6667, 0.1851], ["N", 0.8333, 0.1667, 0.1851], ["Ga", 0.0, 0.5, 0.2281], ["Ga", 0.1667, 0.8333, 0.2281], ["Ga", 0.0, 0.0, 0.2281], ["Ga", 0.1667, 0.3333, 0.2281], ["Ga", 0.3333, 0.6667, 0.2281], ["Ga", 0.3333, 0.1667, 0.2281], ["Ga", 0.5, 0.5, 0.2281], ["Ga", 0.6667, 0.8333, 0.2281], ["Ga", 0.5, 0.0, 0.2281], ["Ga", 0.6667, 0.3333, 0.2281], ["Ga", 0.8333, 0.6667, 0.2281], ["Ga", 0.8333, 0.1667, 0.2281], ["N", 0.1667, 0.6667, 0.2421], ["N", 0.3333, 1.0, 0.2421], ["N", 0.1667, 0.1667, 0.2421], ["N", 0.3333, 0.5, 0.2421], ["N", 0.5, 0.8333, 0.2421], ["N", 0.5, 0.3333, 0.2421], ["N", 0.6667, 0.6667, 0.2421], ["N", 0.8333, 1.0, 0.2421], ["N", 0.6667, 0.1667, 0.2421], ["N", 0.8333, 0.5, 0.2421], ["N", 0.0, 0.8333, 0.2421], ["N", 1.0, 0.3333, 0.2421], ["H", 0.3333, 1.0, 0.2645], ["H", 0.1667, 0.1667, 0.2645], ["H", 0.3333, 0.5, 0.2645], ["H", 0.5, 0.8333, 0.2645], ["H", 0.6667, 0.6667, 0.2645], ["H", 0.6667, 0.1667, 0.2645], ["H", 0.8333, 0.5, 0.2645], ["H", 0.0, 0.8333, 0.2645], ["H", 1.0, 0.3333, 0.2645], ["O", 0.2336, 0.9918, 0.8089], ["Ti", 0.5311, 0.3454, 0.9346], ["O", 0.7984, 0.6447, 0.6553], ["O", 0.9995, 0.6923, 0.702], ["N", 0.5077, 0.5601, 0.6533], ["O", 0.8655, 0.4815, 0.7965], ["O", 0.5041, 0.6329, 0.7037], ["O", 0.4141, 0.4884, 0.7566], ["O", 0.0032, 0.4545, 0.9586], ["O", 0.3922, 0.9862, 0.8762], ["O", 0.4136, 0.6392, 0.8014], ["O", 0.2173, 0.5522, 0.856], ["Ti", 0.2126, 0.1807, 0.877], ["Ti", 0.8985, 0.9003, 0.8418], ["Ti", 0.0792, 0.3761, 0.8404], ["N", 0.5874, 0.5169, 0.8061], ["O", 0.2075, 0.717, 0.9062], ["O", 0.7853, 0.0626, 0.9599], ["Ti", 0.1667, 0.1804, 0.678], ["Ti", 0.4493, 0.3494, 0.7831], ["O", 0.5156, 0.1427, 0.7053], ["Ti", 0.8445, 0.5233, 0.6823], ["N", 0.8203, 0.6932, 0.8451], ["Ti", 0.4793, 0.1449, 0.7517], ["O", 0.1933, 0.8516, 0.9605], ["O", 0.9475, 0.2691, 0.8116], ["Ti", 0.3033, 0.8041, 0.9411], ["Ti", 0.7859, 0.589, 0.8064], ["Ti", 0.4924, 0.4642, 0.7219], ["O", 0.68, 0.54, 0.7026], ["Ti", 0.1726, 0.0632, 0.78], ["O", 0.6835, 0.0344, 0.9055], ["Ti", 0.4648, 0.8249, 0.7709], ["O", 0.3519, 0.1666, 0.856], ["O", 0.1495, 0.5221, 0.8035], ["O", 0.8591, 0.0206, 0.8634], ["O", 0.3124, 0.1482, 0.6572], ["O", 0.0183, 0.9229, 0.7526], ["O", 0.8877, 0.0556, 0.7596], ["Ti", 0.3564, 0.0181, 0.6807], ["N", 0.2569, 0.2513, 0.787], ["N", 0.652, 0.1209, 0.8576], ["O", 0.6992, 0.3456, 0.6575], ["O", 0.2287, 0.487, 0.9113], ["Ti", 0.8483, 0.0189, 0.6782], ["O", 0.7914, 0.2381, 0.7601], ["O", 0.5325, 0.0012, 0.7541], ["O", 0.7953, 0.1433, 0.6563], ["N", 0.8464, 0.364, 0.7017], ["O", 0.1629, 0.02, 0.6993], ["Ti", 0.0111, 0.8692, 0.7149], ["Ti", 0.6746, 0.5551, 0.8693], ["O", 0.4363, 0.7755, 0.8555], ["Ti", 0.6195, 0.9235, 0.9393], ["O", 0.2042, 0.8471, 0.6546], ["O", 0.0197, 0.0321, 0.9617], ["Ti", 0.2356, 0.9561, 0.8461], ["Ti", 0.5272, 0.944, 0.8759], ["O", 0.5071, 0.2184, 0.7888], ["O", 0.7731, 0.8601, 0.9222], ["O", 0.0783, 0.4055, 0.7531], ["Ti", 0.3529, 0.5258, 0.6755], ["Ti", 0.5662, 0.6575, 0.8232], ["O", 0.1801, 0.7683, 0.8414], ["Ti", 0.6632, 0.6735, 0.6774], ["O", 0.8241, 0.688, 0.9618], ["Ti", 0.8197, 0.1545, 0.8763], ["O", 0.9954, 0.5584, 0.6559], ["Ti", 0.0773, 0.3846, 0.9339], ["Ti", 0.6921, 0.2037, 0.6831], ["O", 0.983, 0.9754, 0.8065], ["Ti", 0.7329, 0.0571, 0.7478], ["Ti", 0.9161, 0.0349, 0.931], ["O", 0.2964, 0.8493, 0.7025], ["O", 0.4975, 0.0381, 0.6561], ["O", 0.2972, 0.0531, 0.7518], ["O", 0.2994, 0.6679, 0.9616], ["O", 0.3052, 0.6558, 0.6565], ["O", 0.489, 0.9576, 0.9589], ["O", 0.3186, 0.6742, 0.7519], ["O", 0.5298, 0.5035, 0.9588], ["O", 0.9468, 0.3398, 0.8672], ["Ti", 0.269, 0.516, 0.7706], ["O", 0.3368, 0.3629, 0.7007], ["O", 0.1662, 0.3183, 0.9592], ["Ti", 0.8356, 0.8867, 0.7782], ["O", 0.7383, 0.0677, 0.7078], ["O", 0.7091, 0.8549, 0.6569], ["O", 0.0867, 0.0785, 0.9097], ["O", 0.6475, 0.8579, 0.7646], ["N", 0.0079, 0.0619, 0.6556], ["O", 0.0283, 0.2077, 0.7007], ["Ti", 0.6852, 0.6709, 0.9412], ["Ti", 0.0169, 0.3628, 0.7132], ["N", 0.332, 0.2885, 0.9093], ["O", 0.5591, 0.2473, 0.905], ["O", 0.7256, 0.837, 0.8165], ["O", 0.8216, 0.7095, 0.777], ["O", 0.217, 0.3516, 0.6544], ["O", 0.3636, 0.1964, 0.9608], ["O", 0.1568, 0.2759, 0.8543], ["O", 0.6617, 0.5407, 0.9112], ["O", 0.6078, 0.7739, 0.9634], ["O", 0.5356, 0.5936, 0.8617], ["Ti", 0.2787, 0.6969, 0.8257], ["O", 0.3912, 0.8561, 0.8026], ["Ti", 0.5394, 0.2087, 0.8667], ["Ti", 0.2199, 0.1939, 0.9391], ["Ti", 0.9325, 0.3699, 0.7831], ["O", 0.1572, 0.5181, 0.6983], ["O", 0.8538, 0.8683, 0.7017], ["O", 0.4664, 0.8041, 0.9125], ["O", 0.95, 0.2146, 0.9161], ["Ti", 0.306, 0.6476, 0.8903], ["O", 0.5135, 0.3332, 0.7432], ["Ti", 0.1753, 0.702, 0.6809], ["O", 0.648, 0.3353, 0.9596], ["O", 0.6456, 0.3918, 0.8545], ["O", 0.0881, 0.9718, 0.8597]]}, "definitions": "The barrier for holes is the channel's valence edge less the insulator's, and that for electrons is the insulator's conduction edge less the channel's. By our own rule, the glass's valence edge passes over one filled level for every 20 anions, which in oxides usually puts it 0.2 to 0.7 eV under the highest, and with nitrogen can put it further. Its conduction edge passes over up to as many empty levels that are spread over fewer than ten atoms.", "run_times": ["r²SCAN and HSE06 on the channel's crystal (4 atoms): 11 s on 16 vCPUs (Intel Xeon).", "melt, quench and vibrations of the glass with PET-MAD, 6 runs (105 atoms): 2,280 to 2,873 s each on 4 vCPUs (AMD EPYC).", "r²SCAN relaxation of the glass in the DFT code, 6 runs (105 atoms): 161 to 489 s each on 16 vCPUs (AMD EPYC).", "levels of the glass in the DFT code, once with HSE06 and twice with dielectric-dependent PBE0, 6 runs (105 atoms): 326 to 529 s each on 16 vCPUs (AMD EPYC, Intel Xeon).", "melt and quench of the insulator on the channel with PET-MAD, 10 runs (287 atoms): 618 to 3,534 s each on 16 vCPUs (AMD EPYC, Intel Xeon).", "r²SCAN relaxation of the stack in the DFT code, 10 runs (377 atoms): 411 to 953 s each on 16 vCPUs (AMD EPYC, Intel Xeon)."]}